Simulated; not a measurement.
{"formula": "CoCl2", "space_group": "R-3m", "property": "the electronic and static permittivities, Born charges and optical vibrations at Γ", "method": {"name": "the dielectric response, starting from the crystal as relaxed in r²SCAN+D4", "program": "our DFT code", "run_in": "r²SCAN+D4, with HSE06's ε∞", "as_run": ["Our DFT code calculated the vibrations at Γ and the Born charges in r²SCAN+D4, from the forces and the Berry phases with atoms moved, for the relaxed crystal, in its magnetic order. Perturbation theory here doesn't take that functional with spin, so the electronic permittivity is HSE06's, on the same structure. In our tests HSE06's electronic permittivity was 5% below the measured one in MnO, and 7 to 25% below PBEsol+U's in four oxides."], "by_quantity": ["birefringence: HSE06, on the structure from r²SCAN+D4, of the electrons alone, at long wavelengths; in size", "electronic permittivity: HSE06, on the structure from r²SCAN+D4", "refractive index: HSE06, on the structure from r²SCAN+D4, of the electrons alone, at long wavelengths"], "in_general": "Perturbation theory gives the electronic permittivity and, except in most magnets, the Born charges. Where it can't take the ground state's functional, another stands in. Harmonic vibrations give the ions' part. Against measurements, r²SCAN's electronic permittivity was typically 5% off (HSE06's 2%), at worst 31% high or 66% low, and the top frequency 3%. Across 120 crystals, r²SCAN's static permittivity was typically 4% off below 20, and 21% above. Our DFT code gives the electrons' response and force constants. A repeat uses VASP. Our own scripts take slopes where runs give only forces or Berry phases, impose symmetry and sum rules, find the modes, and apply Gonze and Lee's formulas."}, "notes": ["Our DFT code calculated the vibrations at Γ and the Born charges in r²SCAN+D4, from the forces and the Berry phases with atoms moved, for the relaxed crystal, in its magnetic order. Perturbation theory here doesn't take that functional with spin, so the electronic permittivity is HSE06's, on the same structure. In our tests HSE06's electronic permittivity was 5% below the measured one in MnO, and 7 to 25% below PBEsol+U's in four oxides."], "structure": {"cell": {"a": 3.534, "c": 17.321}, "sites": [["Co", "3a", 0, 0, 0], ["Cl", "6c", 0, 0, 0.257]], "relaxed_in": "r²SCAN+D4", "starting_structure": "a measured one from the Crystallography Open Database"}, "values": {"electronic_permittivity": "3.39 (in HSE06, on the structure from r²SCAN+D4)", "static_permittivity": 5.4, "refractive_index": "1.842 (in HSE06, on the structure from r²SCAN+D4)", "birefringence": "0.204 (in HSE06, on the structure from r²SCAN+D4)", "lowest_optical_vibration_at_Γ_in_cm⁻¹": "164 (in r²SCAN+D4)", "highest_vibration_at_Γ_without_the_longitudinal_shift_in_cm⁻¹": "256 (in r²SCAN+D4)", "highest_vibration_at_Γ_with_the_longitudinal_shift_in_cm⁻¹": 290}, "notes_on_the_results": {"notes": ["Electronic permittivity ε∞, with the ions held: 3.64 in the plane of a and b and 2.90 along c, with a mean of 3.39. Well below the gap and above the vibrations, the mean gives a refractive index of 1.842, and the birefringence is 0.204, with the lower index for a field along c.", "Born charges in e, as means over directions: Co +1.94 (principal values +1.24, +2.29 and +2.29), Cl −0.97 (principal values −1.15, −1.15 and −0.62).", "Static permittivity, with the ions free and the cell held: 6.29 in the plane of a and b and 3.54 along c, with a mean of 5.37. Of the 1.98 that the ions add to the mean, 1.77 comes from the vibration at 220 cm⁻¹ (kinetic energy 55% Co and 45% Cl) and 0.21 from that at 242 cm⁻¹ (55% Co and 45% Cl). The polar vibrations' mean frequency, weighted by what each adds and taken over inverse squares, is 222 cm⁻¹.", "Optical vibrations at Γ, without the longitudinal shift, in cm⁻¹: 164 (×2), 220* (×2), 242*, 256. Those marked * are infrared-active. The lowest one's kinetic energy is 100% Cl, and the highest one's 100% Cl. With the field that a long polar wave brings, the highest frequency in any direction is 290 cm⁻¹, and that vibration's kinetic energy is 55% Co and 45% Cl.", "For comparison, the crystal was relaxed again and calculated wholly in PBEsol, with a U of 3.32 eV on Co, without dispersion forces. Its volume there is 6.2% larger. That gives a mean electronic permittivity of 3.62 and a static one of 5.38, with the lowest vibration at 163 cm⁻¹."]}, "run_times": {"this_calculation": ["Our DFT code, r²SCAN+D4 finite-difference Γ-point phonons with their ground state (6 atoms, 128 k-points, spin-polarised): 54 s on 16 vCPUs (AMD EPYC).", "Our DFT code, r²SCAN+D4 single point with Berry-phase polarisation (6 atoms, 8×8×8 k-mesh, spin-polarised): 2.6 min on 4 vCPUs (Intel Xeon).", "Our DFT code, r²SCAN+D4 single point with Berry-phase polarisation, 3 runs (6 atoms, 8×8×8 k-mesh, spin-polarised): 32 to 46 s each on 16 vCPUs (AMD EPYC), summing to 1.8 min.", "Our DFT code, HSE06 single point (6 atoms, 49 k-points, spin-polarised): 23 s on 16 vCPUs (Intel Xeon).", "Our DFT code, HSE06 DFPT permittivity and Born charges with their ground state (6 atoms, 49 k-points, 64-point k-mesh for the field's response in a reduced basis, 280-point k-mesh for the sum of the electric susceptibility, 4×4×4 k-mesh for the exact exchange in that response, spin-polarised): 26 min on 32 vCPUs (AMD EPYC).", "Our DFT code, PBEsol+U single point, 4 runs (6 atoms, spin-polarised): from 3 s (49 k-points, light settings) to 5 s (100 k-points) on 4 vCPUs (Intel Xeon), summing to 15 s.", "Our DFT code, PBEsol+U search for the lowest filling of the orbitals, 2 runs (6 atoms, 16 k-points, spin-polarised, light settings): 1 to 3 s each on 4 vCPUs (Intel Xeon).", "Our DFT code, PBEsol+U relaxation, 3 runs (6 atoms, spin-polarised): from 15 s (100 k-points, 2 steps) to 43 s (100 k-points, 11 steps) on 4 vCPUs (Intel Xeon), summing to 82 s.", "Our DFT code, PBEsol+U single point with band energies, 2 runs (6 atoms, 289 k-points, spin-polarised): 11 s (bands at 21 k-points) and 15 s (bands at 60 k-points) on 4 vCPUs (Intel Xeon).", "Our DFT code, PBEsol+U DFPT Γ-point phonons, permittivity and Born charges with their ground state (6 atoms, 128 k-points, 128-point k-mesh for the field's response in a reduced basis, 576-point k-mesh for the sum of the electric susceptibility, spin-polarised): 2.3 min on 16 vCPUs (Intel Xeon).", "Together these used 16 vCPU-hours."]}}